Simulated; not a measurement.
{"formula": "BaOsO4I", "space_group": "C2/m", "property": "band gap", "method": {"name": "HSE06, without phonons or spin–orbit coupling", "program": "dft", "known_error": "We have no test on such magnets, and in our tests on 44 magnetic insulators of 3d metals HSE06 missed the measured gap by 0.7 eV on average."}, "notes": ["In our tests on eight semiconductors of Ru or Ir, HSE06's gaps were 0.3 eV wider than measured on average, and r²SCAN's were the nearer in six.", "Spin–orbit coupling, which is left out, may narrow this gap.", "In our tests on 207 iodides, it took 0.2 eV off the gap in the median, and up to 0.5.", "An atomic sphere holds only a third to three quarters of a 4d or 5d ion's spin.", "Coordinates of k are in the reciprocal axes of the conventional cell.", "The remaining notes are on the crystal's structure and ground state.", "r²SCAN+rVV10 can choose the wrong magnetic order, or give one to a crystal that really has none."], "caution": "The crystal's structure or ground state is in some doubt; see the notes after the results.", "values": {"band_gap_eV": 1.72, "gap_type": "indirect, but nearly direct", "valence_top_at": "Γ", "conduction_bottom_at": "zone-boundary point k = (1, 0, 0)", "least_direct_gap_eV": 1.73, "least_direct_gap_at": "zone-boundary point k = (1, 0, 0)", "band_gap_with_spin_orbit_eV": null, "sizes_of_the_largest_moments_within_atomic_spheres_μB": {"Os": 0.31, "O": 0.18}}, "structure": {"cell": {"a": 14.095, "b": 6.611, "c": 6.817, "beta": 95.82}, "sites": [["Ba", "4i", 0.2758, 0, 0.2377], ["Os", "4i", 0.4163, 0, 0.815], ["O", "4i", 0.4017, 0, 0.5578], ["O", "4i", 0.4557, 0, 0.1452], ["O", "8j", 0.1357, 0.2715, 0.1286], ["I", "4i", 0.1445, 0, 0.6506]], "relaxed_in": "r²SCAN+rVV10", "starting_structure": "a calculated one from the Alexandria database"}, "ground_state": {"method": "r²SCAN+rVV10", "program": "dft", "energy_above_hull_meV_per_atom": 87, "band_gap_eV": 0.51, "band_gap_with_spin_orbit_eV": 0.51, "magnetic_order": "antiferromagnetic"}, "notes_on_the_results": {"notes": ["HSE06 with spin–orbit coupling isn't set up here for magnets. The change that the coupling makes in r²SCAN+rVV10 would leave a gap of 1.72 eV, but what it does to this partly filled shell there needn't hold in HSE06.", "The remaining notes are on the crystal's structure and ground state.", "The crystal's relaxation moved far from the starting structure."]}, "run_times": {"this_property": ["HSE06 single point with band energies (14 atoms, 30 k-points, bands at 5 k-points, spin-polarised): 78 s on 16 vCPUs (Intel Xeon)."]}}